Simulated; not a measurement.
{"material": "amorphous Al₄₆Hf₂₄Si₁₇Zr₁₃ oxide", "family": "amorphous high-κ oxides", "design": {"base": "Al", "second": "Hf", "second_percent": 24, "third": "Zr", "third_percent": 13, "fourth": "Si", "fourth_percent": 17, "nitrogen": 0}, "nominal_atomic_percent": {"Al": 16.61, "Hf": 8.66, "O": 63.9, "Si": 6.14, "Zr": 4.69}, "method": "The learned potential PET-MAD-S 1.6 cooled 6 melts of about 99 atoms (starting temperature 3800 to 4300 K) at 84 to 95 K/ps, with its pressure corrected to DFT's, to 45% of their starting temperature, and then to 300 K in a few ps. r²SCAN+rVV10 then relaxed each glass's atoms and volume at 0 K. Springs kept the hot anions from pairing. So fast a quench leaves more disorder than a real glass has, and the composition may really crystallise or unmix. VASP then calculated the cells in r²SCAN+rVV10 at one k-point, without spin. A cell counts as relaxed if no force is over 0.15 eV/Å. A learned potential proposes how the ions follow a strain or a field, and directions in which it slides are pinned. That can leave one cell's modulus a fifth too high. The moduli are Voigt's averages, an upper bound. Neighbours are counted within 1.32 times the cation's usual distance to its three nearest anions, and their means are over the cations. The mean bond length averages each kind of bond's median. The formation energy is from the elements' crystals and molecules, whose runs had their own cutoff and k-meshes, with no correction. The electrons' responses are plain r²SCAN's. The spectrum is of independent electrons on a finer mesh, with the empty bands raised by HSE06's shift. Tauc's line is fitted where α is 30,000 to 200,000 per cm, and no gap is given where it ends well below the cells' lowest transitions. The index is at 633 nm, from ε∞ in a finite field, with that spectrum's dispersion.", "check_against_measurements": {"summary": "Against measurements on dense films and bulk glasses of oxides and oxynitrides, this method's mean error, and its root-mean-square error in a change, were: density 1% low and 5% (45 cases); Young's modulus 18% low and 21% (29 cases); index 1% high and 3% (34 cases); dielectric constant κ 3% low and 37% (76 cases); Tauc gap 13% low and 23% (31 cases, and 1 with no value). Over amorphous materials of all sorts, they were 1% high and 2% for 50 bond lengths, and 1% high and 13% for 53 coordination numbers. No formation energy or thermal conductivity was compared.", "properties": {"density": {"bar": "met", "least_change_taken_as_resolved": "12%"}, "Young's modulus": {"bar": "missed, with an error in a change of 21% (23% among films), against a bar of 11% and 64% for predicting no change", "least_change_taken_as_resolved": "26%"}, "refractive index": {"bar": "missed, with an error in a change of 4.1% among films, against a bar of 3.5% and 19% for predicting no change", "least_change_taken_as_resolved": "7%"}, "dielectric constant κ": {"bar": "missed, with an error in a change of 37% (45% among films), against a bar of 15% and 90% for predicting no change", "least_change_taken_as_resolved": "57%"}, "Tauc gap": {"bar": "missed, with an error in a change of 23%, against a bar of 9% and 39% for predicting no change", "least_change_taken_as_resolved": "26%"}, "mean bond length": {"bar": "missed, with an error in a change of 2.7% among films, against a bar of 2% and 22% for predicting no change", "least_change_taken_as_resolved": "4%"}, "mean coordination number": {"bar": "missed, with an error in a change of 13% (15% among films), against a bar of 10% and 69% for predicting no change", "least_change_taken_as_resolved": "17%"}}}, "density_g_per_cm3": {"mean": 5.104, "standard_error": 0.057, "cells": 6}, "youngs_modulus_gpa": {"mean": 138.472, "standard_error": 3.834, "cells": 6}, "refractive_index": {"mean": 1.831, "standard_error": 0.01, "cells": 4}, "static_dielectric_constant": {"mean": 11.059, "standard_error": 0.405, "cells": 4}, "tauc_gap_ev": {"mean": 5.733, "standard_error": 0.076, "cells": 4}, "mean_coordination": {"mean": 5.154, "standard_error": 0.035, "cells": 6}, "mean_bond_length_angstrom": {"mean": 1.931, "standard_error": 0.006, "cells": 6}, "formation_energy_ev_per_atom": {"mean": -3.352, "standard_error": 0.004, "cells": 6}, "reuss_lower_bound_on_youngs_modulus_gpa": 131.239, "neighbours": {"Al": {"O": {"number": 4.612, "median_distance_angstrom": 1.812}}, "Hf": {"O": {"number": 6.192, "median_distance_angstrom": 2.104}}, "O": {"Al": {"number": 1.193, "median_distance_angstrom": 1.812}, "Hf": {"number": 0.85, "median_distance_angstrom": 2.104}, "Si": {"number": 0.385, "median_distance_angstrom": 1.631}, "Zr": {"number": 0.483, "median_distance_angstrom": 2.157}}, "Si": {"O": {"number": 4.056, "median_distance_angstrom": 1.631}}, "Zr": {"O": {"number": 6.536, "median_distance_angstrom": 2.157}}}, "spectrum": {"note": "Near and below the gap it includes the defect states that so fast a quench leaves.", "photon_energy_ev": [4.7, 5.2, 5.7, 6.2, 6.7, 7.2, 7.7, 8.2, 8.7], "epsilon_2": [0.0, 0.0, 0.027, 0.203, 0.795, 1.569, 2.212, 2.777, 3.141]}, "notes_on_the_results": {"remarks": ["HSE06's highest filled and lowest empty levels at Γ, which may be a defect's, lie 5.83, 5.62, 5.63, 5.29 eV apart in the cells. It puts the six levels on each side of the gap 1.20 eV further apart, on average, than r²SCAN does.", "Tauc's line is fitted to the cells' mean r²SCAN spectrum of independent electrons, raised by that much, where α is 30,000 to 200,000 cm⁻¹. α first reaches 10,000 cm⁻¹ at 6.00 eV and 100,000 cm⁻¹ at 6.65 eV.", "The cells' own indices are 1.813, 1.827, 1.823, 1.859, and those cells' mean density is 5.057 g/cm³."]}, "run_times": ["melt and quench on the learned potential PET-MAD-S 1.6 (with VASP's single points, to correct its pressure), 6 runs (97 to 102 atoms): 5,084 to 9,630 s each on 4 vCPUs (AMD EPYC).", "r²SCAN+rVV10 relaxation in VASP, 6 runs (97 to 102 atoms): 201 to 287 s each on 16 vCPUs (AMD EPYC, Intel Xeon).", "r²SCAN response to a field in VASP, 4 runs (97 to 102 atoms): 818 to 2,342 s each on 16 vCPUs (AMD EPYC, Intel Xeon).", "r²SCAN+rVV10 force constants in VASP, 4 runs (97 to 102 atoms): 391 to 710 s each on 16 vCPUs (AMD EPYC, Intel Xeon).", "r²SCAN+rVV10 elastic constants in VASP, 6 runs (97 to 102 atoms): 630 to 1,405 s each on 16 vCPUs (AMD EPYC, Intel Xeon).", "HSE06 levels in VASP, 4 runs (97 to 102 atoms): 121 to 175 s each on 16 vCPUs (AMD EPYC, Intel Xeon).", "r²SCAN optical spectrum in VASP, 4 runs (97 to 102 atoms): 432 to 716 s each on 16 vCPUs (AMD EPYC, Intel Xeon)."]}